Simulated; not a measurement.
{"formula": "Fr3Lu(PO4)2", "space_group": "P-3m1", "property": "point defect", "of": {"defect": "O vacancy", "site": ["O", "2d", "1/3", "2/3", 0.8714]}, "method": {"name": "HSE06 supercell at one k-point, with the atoms held where r²SCAN left them after a search in PBEsol, and corrected for its size", "program": "VASP 6.6.1, with our DFT code for the band gap and the permittivities, and pydefect 0.10.1 for the correction", "known_error": "Seven anion vacancies' levels were 0.5 eV from measured ones on average."}, "notes": ["VASP then ran HSE06 on three of the defect's structures and on the perfect cell, with the atoms held. Those are the states that were stable in r²SCAN or might become so, and the hybrid hasn't tested any other charge. The valence-band top is the perfect cell's highest level, moved by r²SCAN's step from its k-point to the true top, and the gap of 6.1 eV is HSE06's by our DFT code. These values leave out spin–orbit coupling, which hardly changes the ground state's gap.", "The remaining notes are on the crystal's structure and ground state.", "Nearly all the compounds of Fr from which the hull is built are copies of like elements' compounds, so a missing competing phase is likelier than usual.", "The gap in r²SCAN is typically 20 to 30% too narrow, by our tests."], "caution": "Some of these results are doubtful; see the notes after them.", "structure": {"cell": {"a": 5.768, "c": 8.76}, "sites": [["Fr", "1a", 0, 0, 0], ["Fr", "2d", "1/3", "2/3", 0.2264], ["Lu", "1b", 0, 0, 0.5], ["P", "2d", "1/3", "2/3", 0.6967], ["O", "2d", "1/3", "2/3", 0.8714], ["O", "6i", 0.1865, 0.8135, 0.6382]], "relaxed_in": "r²SCAN", "starting_structure": "a guess, made by putting other elements into a known structure and scaling its cell"}, "values": {"host_band_gap_eV": 6.08, "stable_charges": [2, 1, 0], "further_charges_may_be_stable": true, "transition_levels": [{"charges": "+2/+1", "above_valence_band_eV": 1.71, "below_conduction_band_eV": 4.37}, {"charges": "+1/0", "above_valence_band_eV": 2.81, "below_conduction_band_eV": 3.27}]}, "ground_state": {"method": "r²SCAN", "program": "our DFT code", "energy_above_hull_meV_per_atom": 0, "magnetic_order": "none"}, "notes_on_the_results": {"notes": ["Charges from +2 to 0 were calculated, in a supercell of 56 atoms whose images lie 10.5 Å apart. There, at one mean-value k-point, away from Γ, VASP relaxed six defect structures with PBEsol, and then, with r²SCAN, the best at each charge that the defect held. A relaxation stops, often at its first step in the second functional, once it is predicted to gain under 4 meV more in the first or 8 meV in the second, and that gain is counted. One that runs out of steps may have up to 50 meV left. The size correction (after Kumagai and Oba) uses a static permittivity of 9.5 to 11.4 by axis. Of two sites it is on the one that is lowest at a charge of +2, by 0.20 eV in PBEsol. Its other charges were started only there, and on another site its levels may differ.", "As the Fermi level rises through the gap, the defect's charge goes from +2 to +1, then 0. (+2/+1) lies 1.71 eV above the valence-band top and 4.37 eV below the conduction-band bottom. (+1/0) lies 2.81 eV above the valence-band top and 3.27 eV below the conduction-band bottom. No negative state was found to be stable in the gap.", "Counting from the valence-band top, the study from r²SCAN's energies, in the same gap, has (+2/+1) at 1.64 eV; (+1/0) at 2.86 eV.", "At a charge of +2, its nearest P (at first 1.53 Å away) moves about 0.55 Å outwards. At a charge of +1, with one unpaired electron and 43% of the atoms' spin on one P, its nearest P (at first 1.53 Å away) moves about 0.85 Å outwards. At a charge of 0, its nearest P (at first 1.53 Å away) moves about 0.1 Å inwards.", "No run was made at a negative charge, since the search stops where PBEsol shows no level of the defect's own for more electrons, so such a state isn't ruled out.", "The study in r²SCAN has these doubts, which the hybrid hasn't tested. At a charge of +2, the P that has lost its O may regain a fourth bond by sharing an anion from nearby. Two thirds of such vacancies relaxed to that form in our runs, but no starting structure had it, and this one may have missed it. Of eight that missed it and were repeated in a larger supercell, two reached it there, in zircon-type YVO₄ and ScVO₄, and their energies fell by 1.7 and 1.0 eV. So here the energy at +2 may be too high, and a level too low or missing.", "HSE06 often makes so wide a gap too narrow, by a few tenths of an eV or, in the widest, by over 2 eV, so levels may lie further from one edge or both than is given, and one just inside the true gap may be missed."]}, "run_times": {"this_property": ["Our DFT code, r²SCAN single point (14 atoms, 48 k-points): 12 s on 4 vCPUs (Intel Xeon).", "Our DFT code, HSE06 single point with band energies (14 atoms, 36 k-points, bands at 2 k-points): 2.6 min on 16 vCPUs (Intel Xeon).", "Our DFT code, r²SCAN single point with band energies (14 atoms, 100 k-points, bands at 4 k-points): 16 s on 4 vCPUs (Intel Xeon).", "Our DFT code, r²SCAN DFPT Γ-point phonons, permittivity and Born charges with their ground state (14 atoms, 48 k-points, 4×4×4 k-mesh for the field's response in a reduced basis): 3.2 min on 16 vCPUs (AMD EPYC).", "pydefect, finite-size charge corrections, 9 runs: 2 to 3 s each on 4 vCPUs, summing to 21 s.", "Its runs, timed or not, include those on the perfect crystal, and the semilocal search for the defect's structures."]}}